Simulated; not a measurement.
{"formula": "Li3AmO4", "space_group": "I4/mmm", "property": "Bader charges", "method": {"name": "r²SCAN, with Bader's analysis of the density", "program": "our DFT code", "known_error": "In our tests on over 100 crystals, our DFT code's and VASP's mean charges of an element differed by 0.01 e in the median, and by about 0.3 e at most, in perchlorates, where our DFT code's match a calculation with all the electrons."}, "notes": ["Sites are numbered by element in the order of the structure's list, and are given only where an element's atoms differ by 0.05 e or more.", "A Bader charge is not an oxidation state: in a salt it's usually smaller, and in an alloy it also counts how the atoms share the space.", "Our own script averages the atoms' charges, and gives any maximum of the density on a bond between two like atoms of a non-metal or metalloid to those atoms.", "The values leave out spin–orbit coupling.", "The remaining notes are on the crystal's structure and ground state.", "Nearly all the compounds of Am from which the hull is built are copies of like elements' compounds, so a missing competing phase is likelier than usual.", "A partly filled 5f shell has several states in r²SCAN, and a calculation can end in one that is up to 0.1 eV per atom above the lowest, with another gap and another ranking of the magnetic orders. In our tests against measurement, r²SCAN bound trivalent americium too weakly, by about 0.8 eV for each Am atom, and tetravalent by 0.4. So it can make americium divalent where it really isn't.", "r²SCAN puts the filled 5f levels of americium too high and the empty ones too low, so the real gap may be much wider than r²SCAN's, as it was by 1.5 to 2 eV in our tests of three dioxides.", "With spin–orbit coupling a gap in r²SCAN is usually too narrow, so it needn't be nearer the real one than the gap without.", "r²SCAN can choose the wrong magnetic order, or give one to a crystal that really has none."], "caution": "The crystal's structure or ground state is in some doubt; see the notes after the results.", "structure": {"cell": {"a": 4.406, "c": 8.352}, "sites": [["Li", "2a", 0, 0, 0], ["Li", "4d", 0, 0.5, 0.25], ["Am", "2b", 0, 0, 0.5], ["O", "4c", 0, 0.5, 0], ["O", "4e", 0, 0, 0.2635]], "relaxed_in": "r²SCAN", "starting_structure": "a guess, made by putting other elements into another crystal's structure, with its cell estimated from like compounds, by learned potentials and a fit to DFT's volumes"}, "values": {"mean_charges_e": {"Li": 0.9, "Am": 2.37, "O": -1.27}, "charges_of_unlike_sites_e": {"O1": -1.33, "O2": -1.21}, "mean_basin_volumes_Å3": {"Li": 3.1, "Am": 14.2, "O": 14.4}}, "ground_state": {"method": "r²SCAN", "program": "our DFT code", "energy_above_hull_meV_per_atom": 0, "magnetic_order": "antiferromagnetic"}, "notes_on_the_results": {"notes": ["The remaining notes are on the crystal's structure and ground state.", "The ground state's moments on americium are the spins alone, without the orbital moments that spin–orbit coupling brings. The real moments on americium, and their order, may be quite different, or they may vanish."]}, "run_times": {"this_property": ["Our DFT code, r²SCAN single point with Bader charges (16 atoms, 216 k-points, spin-polarised): 9 s on 16 vCPUs (AMD EPYC)."]}}